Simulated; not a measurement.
{"formula": "TiFeSi", "space_group": "Pnma", "property": "relaxed structure and formation energy", "method": {"name": "r²SCAN", "program": "dft", "known_error": "On magnetic metals in our tests, it missed measured formation enthalpies by 0.08 eV per atom and volumes by 2% on average. Its competing phases and elements may have used any of our builds. Put on one zero, their energies agreed within 0.13 meV per atom in nine of ten, but about one magnetic run in fifty ended in another state."}, "notes": ["A learned potential took the relaxation's first steps, and DFT finished it. No distortion of lower symmetry was looked for, except any that an order of spins or orbitals brings, so the crystal may be unstable against one.", "The hull is built from a list of measured and predicted phases of these elements, in the same method. Most of those were relaxed by a learned potential and then loosely by DFT, which in a few left the potential's cell as it was.", "In our tests the cohesive energies of 22 transition metals missed by 0.4 eV per atom on average, and a compound carries its elements' errors in proportion.", "The states at the Fermi level are averaged over about 0.1 eV.", "The formation energy is relative to ω-Ti (lower in r²SCAN than its usual form), ferromagnetic bcc Fe and diamond Si.", "r²SCAN puts the magnetic metals Cr, Fe and Co too low in energy beside many of their compounds, so one that has been made can seem unstable, most of all where that element is among its competing phases. In our tests, the formation energies of CoSb, Co₂P, Zr₂Co, HfCo₂, FeGe, FeSi and Cr₃Si lay about 0.1 to 0.2 eV per atom above measured ones, but those of Pt's alloys with Cr or Fe (CrPt₃, FePt, FePt₃ and Fe₃Pt) lay about as far below.", "r²SCAN can give a metal moments that are too large, or that the real one lacks, and can choose the wrong order."], "caution": "Some of these results are doubtful; see the notes after them.", "structure": {"cell": {"a": 6.32, "b": 3.441, "c": 7.392}, "sites": [["Ti", "4c", -0.0392, 0.25, 0.1726], ["Fe", "4c", 0.3682, 0.25, 0.9389], ["Si", "4c", 0.243, 0.25, 0.6319]], "relaxed_in": "r²SCAN", "before_relaxation": {"source": "a calculated one from the Alexandria database", "space_group": "Pnma", "cell": {"a": 6.022, "b": 3.895, "c": 6.716}, "sites": [["Ti", "4c", 0.0039, 0.25, 0.204], ["Fe", "4c", 0.3427, 0.25, 0.9421], ["Si", "4c", 0.2214, 0.25, 0.6104]]}}, "values": {"formation_energy_eV_per_atom": -0.649, "energy_above_hull_meV_per_atom": 0, "cohesive_energy_eV_per_atom": 5.32, "band_gap_eV": 0.0, "states_at_fermi_level_per_eV_per_atom": 0.25, "unenhanced_sommerfeld_coefficient_mJ_per_K2_per_mol_of_atoms": 0.6, "density_g_per_cm3": 5.45, "volume_Å3_per_atom": 13.4, "magnetic_order": "ferromagnetic", "kind_of_order_is_decided_in_this_method": true, "net_moment_μB_per_formula_unit": 1.99, "dimensions_of_bonding": 3, "is_polar": false, "nearest_neighbours_Å": {"Fe–Si": 2.34, "Ti–Si": 2.56}, "neighbours": {"Ti": "5 Si (2 at 2.56, 2 at 2.59 and 1 at 2.64 Å), 6 Fe at 2.82 to 3.10 Å and 6 Ti (2 at 3.12, 2 at 3.36 and 2 at 3.44 Å)", "Fe": "4 Si (2 at 2.34, 1 at 2.40 and 1 at 2.43 Å), 2 Fe at 2.56 Å and 6 Ti at 2.82 to 3.10 Å", "Si": "4 Fe (2 at 2.34, 1 at 2.40 and 1 at 2.43 Å) and 5 Ti (2 at 2.56, 2 at 2.59 and 1 at 2.64 Å)"}, "shortest_distances_of_other_pairs_Å": {"Si–Si": 3.44}, "lowest_mixture_of_other_formulas": [{"formula": "Fe2TiSi", "space_group": "Fm-3m", "share_of_atoms": 0.667, "formation_energy_eV_per_atom": -0.525, "structure_is_from": "the Materials Project"}, {"formula": "TiSi", "space_group": "Pnma", "share_of_atoms": 0.333, "formation_energy_eV_per_atom": -0.796, "structure_is_from": "the Materials Project"}], "energy_above_that_mixture_meV_per_atom": -33}, "measured": ["Measured on TiFeSi (ordered Fe2P-type superstructure, orthorhombic, Ima2): density 5.51 g/cm³ (X-ray density).", "Measured on TiFeSi (ordered Fe2P-type superstructure, orthorhombic, Ima2): density 5.57 g/cm³ (directly measured density).", "Measured on TiFeSi (Ima2): volume 13.23 Å³/atom (diffraction)."], "notes_on_the_results": {"notes": ["The crystal's relaxation moved far from the starting structure.", "Another structure of this formula, one from the Materials Project in space group P-62m, is level with the crystal, and its volume is about 2% smaller.", "It has no gap, as the valence and conduction bands overlap, by at least 0.51 eV."]}, "run_times": {"relaxation_and_ground_state": ["The learned potential PET-OMat, first guess at the structure, which DFT may not use (12 atoms): 7 s on 4 vCPUs (AMD EPYC).", "r²SCAN single point, 8 runs (12 atoms): from 17 s (280 k-points, light settings) to 28 s (540 k-points) on 4 vCPUs (Intel Xeon), summing to 2.6 min.", "r²SCAN single point, 36 runs: from 6 s (12 atoms, 240 k-points, spin-polarised, light settings) to 92 s (24 atoms, 189 k-points, spin-polarised, light settings) on 16 vCPUs, summing to 15 min.", "r²SCAN relaxation, 7 runs: from 15 s (12 atoms, 224 k-points, 7 steps) to 1.8 min (24 atoms, 120 k-points, spin-polarised, 7 steps) on 16 vCPUs, summing to 6.7 min.", "r²SCAN single point (12 atoms, 240 k-points, spin-polarised, light settings): 22 s on 16 vCPUs (Intel Xeon).", "r²SCAN single point with band energies, 5 runs (12 atoms, 540 k-points, spin-polarised): from 21 s to 86 s (both of those: bands at 379 k-points) on 16 vCPUs, summing to 3.4 min.", "Together these used 6.9 vCPU-hours."]}}